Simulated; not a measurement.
{"formula": "SrY2Sn9", "space_group": "P4/mmm", "property": "relaxed structure and formation energy", "method": {"name": "r²SCAN", "program": "dft", "known_error": "On alloys and other crystals with few anions or none in our tests, it missed measured formation enthalpies by 0.05 eV per atom and volumes by 1.5% on average. Its competing phases and elements may have used any of our builds. Put on one zero, their energies agreed within 0.13 meV per atom in nine of ten, but about one magnetic run in fifty ended in another state."}, "notes": ["A learned potential took the relaxation's first steps, and DFT finished it. No distortion of lower symmetry was looked for, except any that an order of spins or orbitals brings, so the crystal may be unstable against one.", "The values with spin–orbit coupling rest on a further run, with no atom moved. All the others leave it out.", "The hull is built from a list of measured and predicted phases of these elements, in the same method. Most of those were relaxed by a learned potential and then loosely by DFT, which in a few left the potential's cell as it was.", "In our tests the cohesive energies of 22 transition metals missed by 0.4 eV per atom on average, and a compound carries its elements' errors in proportion.", "The states at the Fermi level are averaged over about 0.1 eV.", "A label such as Sn1 counts that element's sites, in the structure's order.", "Our list of phases has no other structure of this formula, so none was compared.", "r²SCAN puts grey tin, the reference for Sn, about 0.1 eV per atom too far below white tin, the metal (against the real difference in Mehl et al., arXiv:2010.07168). So a metal's formation energy can be about 0.1 eV too high for each Sn atom, as our fit to measured intermetallics also finds, with a wide scatter. That changes its energy above the hull only where elemental Sn is a competing phase."], "values": {"formation_energy_eV_per_atom": -0.395, "energy_above_hull_meV_per_atom": 76, "cohesive_energy_eV_per_atom": 3.68, "band_gap_eV": 0.0, "states_at_fermi_level_per_eV_per_atom": 0.53, "unenhanced_sommerfeld_coefficient_mJ_per_K2_per_mol_of_atoms": 1.24, "density_g_per_cm3": 6.91, "volume_Å3_per_atom": 26.7, "magnetic_order": "none", "formation_energy_with_spin_orbit_eV_per_atom": -0.394, "band_gap_with_spin_orbit_eV": 0.0, "states_at_fermi_level_with_spin_orbit_per_eV_per_atom": 0.55, "dimensions_of_bonding": 3, "is_polar": false, "nearest_neighbours_Å": {"Y–Sn": 3.3, "Sn–Sn": 3.31, "Sr–Sn": 3.37}, "neighbours": {"Sr": "12 Sn (4 at 3.37 and 8 at 3.42 Å) [cuboctahedron]", "Y": "12 Sn (4 at 3.30, 4 at 3.32 and 4 at 3.37 Å) [cuboctahedron]", "Sn1": "4 Sr at 3.37 Å and 8 Sn at 3.42 Å [cuboctahedron]", "Sn2": "4 Y at 3.30 Å and 8 Sn (4 at 3.32 and 4 at 3.37 Å) [cuboctahedron]", "Sn3": "8 Sn (4 at 3.31 and 4 at 3.32 Å) and 4 Y at 3.37 Å", "Sn4": "8 Sn (2 at 3.31, 4 at 3.37 and 2 at 3.42 Å), 2 Y at 3.32 Å and 2 Sr at 3.42 Å"}, "lowest_mixture_of_other_formulas": [{"formula": "Y2Sn5", "space_group": "Pmmn", "share_of_atoms": 0.583, "formation_energy_eV_per_atom": -0.549, "structure_is_by_analogy": true}, {"formula": "SrSn2", "space_group": "P6_3mc", "share_of_atoms": 0.25, "formation_energy_eV_per_atom": -0.604, "structure_is_by_analogy": true}, {"formula": "Sn", "share_of_atoms": 0.167}], "energy_above_that_mixture_meV_per_atom": 76}, "structure": {"cell": {"a": 4.77, "c": 14.078}, "sites": [["Sr", "1a", 0, 0, 0], ["Y", "2g", 0, 0, 0.3377], ["Sn", "1c", 0.5, 0.5, 0], ["Sn", "2e", 0, 0.5, 0.5], ["Sn", "2h", 0.5, 0.5, 0.3362], ["Sn", "4i", 0, 0.5, 0.1737]], "relaxed_in": "r²SCAN", "before_relaxation": {"source": "a guess, made by putting other elements into a known structure and scaling its cell", "space_group": "P4/mmm", "cell": {"a": 4.783, "c": 14.253}, "sites": [["Sr", "1a", 0, 0, 0], ["Y", "2g", 0, 0, 0.3366], ["Sn", "1c", 0.5, 0.5, 0], ["Sn", "2e", 0, 0.5, 0.5], ["Sn", "2h", 0.5, 0.5, 0.334], ["Sn", "4i", 0, 0.5, 0.1684]]}}, "notes_on_the_results": {"notes": ["The formation energy is relative to fcc Sr (ferromagnetic in r²SCAN, unlike the real metal; the moments lower that metal by about 8 meV per Sr atom), hcp Y (ferromagnetic in r²SCAN, unlike the real metal; the moments lower that metal by about 40 meV per Y atom) and grey Sn.", "No moments survive from a start with parallel spins."]}, "run_times": {"relaxation_and_ground_state": ["The learned potential PET-MAD, first guess at the structure, which DFT may not use (12 atoms): 11 s on 4 vCPUs (AMD EPYC).", "r²SCAN single point, 4 runs (12 atoms): from 11 s (32 k-points, spin-polarised) to 21 s (288 k-points) on 4 vCPUs, summing to 61 s.", "r²SCAN relaxation, 2 runs (12 atoms): 14 s (128 k-points, 5 steps) and 15 s (288 k-points, 4 steps) on 16 vCPUs (AMD EPYC).", "r²SCAN single point with band energies (12 atoms, 128 k-points, bands at 102 k-points): 16 s on 16 vCPUs (AMD EPYC).", "r²SCAN single point with density of states (12 atoms, 72 k-points, 576-point k-mesh for the density of states): 9 s on 16 vCPUs (AMD EPYC).", "r²SCAN+SOC single point with density of states (12 atoms, 72 k-points, 576-point k-mesh for the density of states): 28 s on 16 vCPUs (AMD EPYC).", "Together these used 27 vCPU-minutes."]}}